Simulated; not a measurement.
{"formula": "FeOF", "space_group": "P2_1/c", "property": "magnetic ordering temperature, exchange couplings and magnons", "method": {"name": "r²SCAN linear response, with a classical Monte Carlo", "program": "The DFT code and UppASD 6.0.2"}, "notes": ["The spins are turned slightly, with all the electrons free to relax, and the energy is mapped on E = −Σ J e·e over pairs of unit vectors, so a positive J favours parallel spins.", "The magnons are from linear spin-wave theory without anisotropy.", "The response leaves out the U with which the crystal was relaxed.", "The Curie–Weiss temperature is much rougher than an ordering temperature, and can have the wrong sign where couplings compete.", "A coupling's neighbours are the number of such pairs that an atom of its first site has, on average.", "With the same couplings, quantum spins S would have mean-field and Curie–Weiss temperatures (S + 1)/S times as large as these classical ones.", "The remaining notes are on the crystal's structure and ground state.", "In our tests on oxides, the gap in r²SCAN with a U missed measured ones by 0.5 eV on average, and was about as often too wide as too narrow.", "r²SCAN+U can choose the wrong magnetic order, or give one to a crystal that really has none."], "caution": "The crystal's structure or ground state is in some doubt; see the notes after the results.", "values": {"neel_temperature_K": 563, "mean_field_temperature_K": 1080, "curie_weiss_temperature_K": -1310, "model_keeps_the_order": true, "magnon_bandwidth_meV": 127, "fastest_magnon_speed_km_per_s": 37, "slowest_magnon_speed_km_per_s": 9.7, "mean_spins_with_what_they_induce_μB": {"Fe": 4.71}, "chief_couplings": [{"pair": "Fe–Fe", "distance_Å": 2.85, "neighbours": 1, "spins": "parallel", "J_meV": -16.1}, {"pair": "Fe–Fe", "distance_Å": 3.26, "neighbours": 1, "spins": "parallel", "J_meV": -3.3}, {"pair": "Fe–Fe", "distance_Å": 3.4, "neighbours": 2, "spins": "opposed", "J_meV": -69.4}, {"pair": "Fe–Fe", "distance_Å": 3.51, "neighbours": 2, "spins": "opposed", "J_meV": -79.5}, {"pair": "Fe–Fe", "distance_Å": 3.8, "neighbours": 2, "spins": "opposed", "J_meV": -3.5}, {"pair": "Fe–Fe", "distance_Å": 3.9, "neighbours": 2, "spins": "opposed", "J_meV": -4.3}, {"pair": "Fe–Fe", "distance_Å": 6.29, "neighbours": 1, "spins": "parallel", "J_meV": -7.2}]}, "measured": ["Measured on FeOF (P42/mnm): Néel temperature 315 K.", "Measured on FeOF (rutile, P42/mnm): Néel temperature 315 K (approximate, Mössbauer)."], "structure": {"cell": {"a": 5.578, "b": 4.687, "c": 5.603, "beta": 114.2}, "sites": [["Fe", "4e", 0.2191, 0.0238, 0.2473], ["O", "4e", 0.0999, 0.1964, 0.908], ["F", "4e", 0.4055, 0.693, 0.1038]], "relaxed_in": "r²SCAN+U (U = 2.5 eV on Fe)", "starting_structure": "a calculated one from the Materials Project"}, "ground_state": {"method": "r²SCAN+U", "program": "dft", "energy_above_hull_meV_per_atom": 10, "magnetic_order": "antiferromagnetic"}, "notes_on_the_results": {"notes": ["In this calculation it is an insulator. The moment on O (0.13 μB) counts as induced, and not as a spin. Induced moments are by Hirshfeld's partitioning.", "All of one atom's couplings add up to: Fe +280 meV. In such a sum each counts as positive where it favours this order. The model fades them out between 7 and 14 Å, and each sum is of the faded ones, though the chief couplings are given whole. In the model, parallel spins lie 310 meV per spin above this order, with the structure held.", "In the model this order is stable against every small turn, so no spiral, canting or other order lies lower.", "The response is on a k-mesh of 126 points, with a smearing of 0.05 eV.", "For Cr, Mn, Fe and Ni, r²SCAN's couplings are usually too strong (judging by Alaei et al., arXiv:2504.15764). Classical spins order too low, which partly hides that in the temperature.", "The remaining notes are on the crystal's structure and ground state.", "Another structure of this formula, one from the Materials Project in space group P4_2/m, lies 8 meV per atom below the crystal."]}, "run_times": {"this_property": ["r²SCAN single point (12 atoms, 96 k-points, spin-polarised, light settings): 21 s on 4 vCPUs (Intel Xeon).", "r²SCAN single point with exchange couplings (12 atoms, 126 k-points, spin-polarised): 84 s on 16 vCPUs (Intel Xeon).", "UppASD, classical Heisenberg Monte Carlo temperature scan with the model's ground state and spin waves (4 spins and 686 couplings per cell, supercells of some thousands of spins): 2.4 min on 2 vCPUs (AMD EPYC).", "Together these used 28 vCPU-minutes."]}}